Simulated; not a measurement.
{"material": "amorphous SiO₂/largely crystalline HfO₂ with an oxide layer of 75% Gd and 25% V", "family": "dipole layers between amorphous silica and largely crystalline hafnia", "design": {"dopant": "V", "codopant": "Gd", "share": 75}, "added_cations_1e14_per_cm2": {"Gd": 5.44, "V": 1.81}, "method": "Learned potentials made this structure. NEP89 quenched the two films, and PET-MAD relaxed them, and then, with every mass set to 25 u, melted the middle of the stack at 5000 K, held it at 3200 K for 4.5 ps, cooled it to 1400 K in 9 ps and then to 100 K, and relaxed it. r²SCAN in VASP at 420 eV (PAW, Γ point, dipole correction) then relaxed it for up to 12 steps, towards 0.12 eV/Å. Atoms tagged 0 stayed where the potentials put them, and those tagged 2 moved as one body. A threshold shift is the vacuum step of a blank, which is the same stack with a layer of HfO₂, less this stack's. The learned potential is poor for open 4f shells, so it melted Y in place of Gd, and only the DFT relaxation tells the two apart. There Gd is trivalent, with its 4f electrons held in the core, so their levels are left out of the gap. Our DFT code has no PAW file of Eu, Gd or Yb with 4f in the core, so VASP calculated these cells. The undoped ones are our DFT code's.", "check_against_measurements": "This method missed its check: for six elements, differences between mean shifts were 0.32 V off, where 0.25 was allowed and predicting no change gives 0.44. That supports a large change's direction, and not its size. The other quantities are unchecked. Measured with Gd alone, in other stacks: about −0.35 V from a cap of unknown dose, though +0.11 V without the gate's silicon overlayer (Caraveo-Frescas et al., Applied Physics Letters, 2012). No measured shift was compared for V.", "limits": "There is no silicon channel, gate metal or fixed charge, and the layer was put at the interface by hand. The potentials have no explicit long-range electrostatics. PET-MAD's energies favour large dipoles more than r²SCAN's do, so it probably exaggerates differences between layers. The slab's free faces can set its gap. The melt's height is fixed by an assumed volume for each oxide, which the added thickness mostly repeats.", "note": "This is one small glass. Its step scatters from glass to glass by 0.6 to 1.2 V, depending on the layer, so only the mean of many is a prediction. A state's shares are of its weight inside VASP's PAW spheres, and another division would give other shares.", "zero_of_the_shifts": "The blank only adds HfO₂ to HfO₂, which should shift nothing, yet its vacuum step lies 0.26 ± 0.05 V from that of the stack with no layer, for an unknown cause. So the zero of these shifts is unsure by about that much, and those from the blank were mostly more negative than the measured ones.", "threshold_shift_of_all_cells_V": {"mean": -0.349, "standard_error": 0.066, "cells": 128, "mean_from_the_stack_with_no_layer": -0.084}, "r2SCAN": {"vacuum_step_hafnia_less_silica_eV": -0.553, "slab_gap_eV": 2.18, "highest_filled_state_shares": {"O": 0.89, "Si": 0.0, "Hf": 0.02, "V": 0.01, "Gd": 0.08}, "lowest_empty_state_shares": {"O": 0.16, "Si": 0.0, "Hf": 0.02, "V": 0.81, "Gd": 0.01}, "threshold_shift_V": -1.446, "largest_force_left_eV_per_angstrom": 0.704, "dopants": {"Gd": {"effective_coordination_number": 5.24, "oxygen_bond_angstrom": 2.289, "share_of_its_oxygens_on_Si": 0.09, "share_of_its_oxygens_on_Hf": 0.65}, "V": {"effective_coordination_number": 4.03, "oxygen_bond_angstrom": 1.739, "share_of_its_oxygens_on_Si": 0.0, "share_of_its_oxygens_on_Hf": 0.43}}, "Si_O_Si_bridges": 47, "oxygens_on_one_Si": 2, "O_O_bonds": 0}, "HSE06_on_that_structure": {"slab_gap_eV": 3.323}, "structure_from_the_learned_potentials": {"cell_angstrom": [10.5, 10.5, 30.0], "elements": "O O O O Si O O Si O O O Si O O Si O O Si O O O O O O O O O O Si O Si O Si O O Si O Si O O O O Si O Si O O Si O O Si Si Si O O Si O O O O O Si Si O Si Si O Si Si Si O O O O O O O O O O O Hf Hf O Hf Hf O O O O O O O O O O O O O Hf O Hf O Hf O O O Hf O O O O Hf O O O O O Hf O Hf O Hf Hf Hf Hf Hf Hf Hf Hf O O O Hf Hf O O Hf O O O Hf O Hf V O Gd O O O O O O Gd Gd Gd O Gd O Gd O O V O O O", "tags": "1011110101001111001100110100100110001000100101010101011100000001010010011121111122212121112221212222221212111222111122121121111121221222222211121111111111111111111111", "positions_angstrom": [[1.151, 2.044, 9.991], [8.316, 8.392, 5.674], [6.159, 8.372, 14.323], [1.923, 0.794, 12.157], [1.528, 2.287, 11.544], [0.573, 3.854, 16.597], [6.318, 6.711, 5.496], [4.157, 3.476, 10.608], [1.421, 1.264, 5.75], [6.244, 0.953, 10.584], [6.534, 1.057, 6.175], [5.37, 5.598, 6.188], [4.013, 10.021, 10.384], [4.152, 4.862, 9.744], [8.969, 8.925, 11.704], [0.155, 2.788, 12.273], [9.181, 1.003, 5.816], [1.27, 0.757, 9.047], [7.572, 9.25, 12.452], [7.945, 2.358, 12.056], [0.269, 9.429, 5.95], [5.67, 9.144, 5.982], [9.483, 7.489, 12.312], [3.612, 7.412, 9.621], [2.613, 5.385, 7.791], [7.066, 6.652, 12.238], [7.86, 4.992, 8.352], [8.038, 2.604, 7.532], [6.439, 8.081, 12.767], [3.978, 0.631, 5.951], [2.709, 4.539, 6.406], [8.994, 6.162, 10.272], [3.788, 8.492, 10.873], [3.137, 3.019, 6.704], [5.168, 0.045, 8.248], [8.206, 8.943, 8.575], [1.216, 9.92, 9.912], [0.126, 0.5, 6.333], [1.202, 4.577, 5.814], [2.591, 0.856, 8.12], [2.787, 3.318, 11.55], [9.595, 8.329, 7.996], [6.825, 8.054, 6.257], [3.359, 8.192, 14.626], [2.78, 1.459, 6.619], [4.174, 2.147, 9.648], [8.992, 4.563, 6.012], [8.592, 6.214, 11.854], [10.44, 6.802, 6.022], [5.487, 3.309, 11.54], [10.389, 5.257, 6.495], [1.334, 9.88, 11.534], [3.793, 6.082, 8.631], [10.283, 9.824, 12.034], [9.353, 3.63, 10.141], [6.348, 1.93, 11.923], [3.939, 5.173, 5.519], [8.042, 10.459, 8.009], [7.034, 8.044, 7.886], [0.086, 0.824, 7.946], [4.993, 6.322, 7.588], [9.786, 8.22, 6.381], [7.77, 4.099, 7.002], [8.463, 8.957, 10.156], [9.235, 4.966, 9.221], [4.911, 0.689, 9.7], [6.305, 4.276, 6.344], [5.329, 0.082, 6.625], [9.195, 3.339, 11.743], [7.97, 1.132, 6.897], [10.423, 5.112, 8.129], [2.394, 8.656, 11.777], [4.635, 5.31, 19.034], [1.906, 3.564, 20.325], [5.782, 7.038, 24.45], [9.919, 7.079, 20.787], [7.178, 3.541, 20.272], [9.971, 3.506, 20.852], [7.038, 3.492, 16.728], [1.939, 6.926, 20.454], [8.544, 1.787, 22.688], [1.824, 8.784, 24.076], [4.411, 0.035, 22.977], [4.685, 1.661, 18.911], [9.658, 3.537, 22.977], [6.13, 5.287, 20.407], [5.823, 5.282, 22.494], [2.22, 8.831, 18.812], [4.676, 0.034, 20.883], [7.229, 7.022, 20.605], [8.224, 7.033, 24.502], [2.972, 0.035, 24.501], [3.295, 5.285, 22.689], [4.678, 3.464, 20.812], [0.531, 7.037, 24.448], [9.924, 1.694, 18.727], [5.782, 3.534, 24.452], [0.574, 8.783, 22.491], [2.972, 3.534, 24.504], [1.824, 5.284, 24.076], [8.223, 0.034, 24.5], [7.076, 8.784, 24.078], [5.055, 5.927, 14.888], [1.824, 1.782, 24.076], [4.707, 8.876, 18.939], [0.572, 5.285, 22.49], [9.909, 0.008, 20.756], [0.835, 8.749, 20.405], [4.67, 7.106, 20.822], [3.295, 1.786, 22.688], [8.546, 8.784, 22.687], [8.544, 5.286, 22.686], [8.608, 6.997, 19.0], [2.17, 5.305, 18.4], [1.927, 0.072, 20.671], [10.046, 8.781, 18.801], [8.223, 3.536, 24.504], [5.822, 1.777, 22.494], [3.491, 7.157, 19.123], [0.572, 1.776, 22.492], [3.52, 3.477, 19.08], [5.714, 10.379, 16.112], [7.075, 1.783, 24.078], [6.113, 8.793, 20.412], [3.376, 10.495, 19.315], [0.665, 5.23, 20.348], [0.683, 1.821, 20.309], [10.3, 8.773, 16.812], [4.409, 3.536, 22.98], [6.14, 1.77, 20.378], [2.972, 7.034, 24.502], [5.823, 8.782, 22.494], [2.202, 1.658, 18.596], [9.661, 0.036, 22.975], [7.075, 5.284, 24.078], [3.295, 8.785, 22.687], [0.532, 3.537, 24.446], [4.41, 7.037, 22.978], [5.782, 0.036, 24.45], [0.531, 0.035, 24.448], [7.237, 0.04, 20.622], [8.61, 0.063, 19.015], [9.88, 5.345, 18.813], [9.661, 7.035, 22.975], [3.711, 6.765, 15.393], [5.711, 1.184, 13.187], [5.559, 1.866, 16.804], [0.956, 10.18, 16.158], [7.206, 5.556, 18.557], [2.474, 5.434, 15.481], [8.653, 7.379, 16.923], [5.019, 8.214, 11.917], [7.251, 1.511, 18.566], [7.006, 8.78, 16.432], [1.656, 1.653, 16.421], [4.511, 10.264, 14.35], [4.157, 3.578, 17.162], [8.485, 3.506, 18.411], [4.162, 7.024, 17.061], [5.689, 5.122, 16.946], [3.521, 1.271, 15.592], [0.704, 6.89, 16.663], [1.364, 5.332, 16.813], [8.939, 4.774, 12.49], [8.736, 10.07, 16.889], [7.388, 8.787, 18.77]]}, "structure_after_r2SCAN": {"cell_angstrom": [10.5, 10.5, 30.0], "elements": "O O O O Si O O Si O O O Si O O Si O O Si O O O O O O O O O O Si O Si O Si O O Si O Si O O O O Si O Si O O Si O O Si Si Si O O Si O O O O O Si Si O Si Si O Si Si Si O O O O O O O O O O O Hf Hf O Hf Hf O O O O O O O O O O O O O Hf O Hf O Hf O O O Hf O O O O Hf O O O O O Hf O Hf O Hf Hf Hf Hf Hf Hf Hf Hf O O O Hf Hf O O Hf O O O Hf O Hf V O Gd O O O O O O Gd Gd Gd O Gd O Gd O O V O O O", "tags": "1011110101001111001100110100100110001000100101010101011100000001010010011121111122212121112221212222221212111222111122121121111121221222222211121111111111111111111111", "positions_angstrom": [[1.179, 2.05, 9.987], [8.316, 8.392, 5.674], [6.014, 8.174, 14.204], [1.926, 0.731, 12.075], [1.571, 2.275, 11.539], [0.361, 3.996, 15.798], [6.318, 6.711, 5.496], [4.19, 3.499, 10.603], [1.421, 1.264, 5.75], [6.187, 0.924, 10.702], [6.534, 1.057, 6.175], [5.37, 5.598, 6.188], [3.951, 10.068, 10.368], [4.149, 4.895, 9.766], [8.899, 8.937, 11.696], [0.2, 2.772, 12.281], [9.181, 1.003, 5.816], [1.27, 0.757, 9.047], [7.51, 9.207, 12.469], [7.982, 2.381, 12.05], [0.269, 9.429, 5.95], [5.67, 9.144, 5.982], [9.478, 7.514, 12.293], [3.555, 7.447, 9.515], [2.613, 5.385, 7.791], [7.086, 6.609, 12.142], [7.86, 4.992, 8.352], [8.038, 2.604, 7.532], [6.365, 7.997, 12.66], [3.978, 0.631, 5.951], [2.709, 4.539, 6.406], [9.028, 6.175, 10.256], [3.744, 8.5, 10.772], [3.137, 3.019, 6.704], [5.168, 0.045, 8.248], [8.206, 8.943, 8.575], [1.134, 9.909, 9.868], [0.126, 0.5, 6.333], [1.202, 4.577, 5.814], [2.591, 0.856, 8.12], [2.842, 3.28, 11.551], [9.595, 8.329, 7.996], [6.825, 8.054, 6.257], [3.167, 8.218, 14.105], [2.78, 1.459, 6.619], [4.23, 2.183, 9.618], [8.992, 4.563, 6.012], [8.628, 6.21, 11.833], [10.44, 6.802, 6.022], [5.536, 3.348, 11.51], [10.389, 5.257, 6.495], [1.264, 9.829, 11.48], [3.793, 6.082, 8.631], [10.22, 9.843, 12.0], [9.379, 3.645, 10.155], [6.383, 1.99, 11.962], [3.939, 5.173, 5.519], [8.042, 10.459, 8.009], [7.034, 8.044, 7.886], [0.086, 0.824, 7.946], [4.993, 6.322, 7.588], [9.786, 8.22, 6.381], [7.77, 4.099, 7.002], [8.398, 8.956, 10.157], [9.235, 4.966, 9.221], [4.914, 0.703, 9.703], [6.305, 4.276, 6.344], [5.329, 0.082, 6.625], [9.244, 3.351, 11.755], [7.97, 1.132, 6.897], [10.423, 5.112, 8.129], [2.334, 8.618, 11.631], [4.999, 5.478, 18.099], [2.326, 3.723, 19.373], [6.175, 7.206, 23.46], [10.276, 7.266, 19.8], [7.552, 3.673, 19.332], [10.378, 3.683, 19.828], [7.417, 3.686, 15.645], [2.287, 7.122, 19.517], [8.937, 1.954, 21.698], [2.217, 8.951, 23.086], [4.804, 0.202, 21.987], [5.056, 1.912, 17.906], [10.051, 3.704, 21.987], [6.494, 5.383, 19.447], [6.216, 5.449, 21.504], [2.689, 8.965, 17.843], [5.02, 0.153, 19.83], [7.56, 7.125, 19.681], [8.617, 7.2, 23.512], [3.365, 0.202, 23.511], [3.688, 5.453, 21.699], [5.05, 3.636, 19.837], [0.924, 7.204, 23.458], [10.39, 1.78, 17.694], [6.175, 3.702, 23.462], [0.967, 8.95, 21.501], [3.365, 3.702, 23.514], [2.217, 5.452, 23.086], [8.616, 0.201, 23.511], [7.469, 8.951, 23.088], [4.877, 5.823, 13.821], [2.217, 1.95, 23.087], [5.24, 8.894, 17.906], [0.965, 5.453, 21.5], [10.309, 0.176, 19.794], [1.218, 8.947, 19.37], [5.017, 7.291, 19.888], [3.688, 1.953, 21.698], [8.939, 8.951, 21.697], [8.937, 5.453, 21.696], [8.916, 7.148, 18.109], [2.378, 5.448, 17.541], [2.334, 0.247, 19.545], [10.424, 8.98, 17.74], [8.616, 3.704, 23.514], [6.215, 1.944, 21.504], [3.844, 7.252, 18.21], [0.965, 1.943, 21.502], [3.912, 3.654, 18.072], [5.042, 10.507, 15.858], [7.468, 1.95, 23.088], [6.484, 8.943, 19.519], [3.828, 10.66, 18.172], [1.089, 5.394, 19.377], [1.127, 1.994, 19.329], [10.218, 8.907, 15.772], [4.802, 3.703, 21.991], [6.491, 1.959, 19.386], [3.365, 7.202, 23.512], [6.216, 8.95, 21.504], [2.575, 1.87, 17.624], [10.054, 0.203, 21.985], [7.468, 5.452, 23.089], [3.688, 8.952, 21.697], [0.925, 3.704, 23.456], [4.803, 7.204, 21.988], [6.175, 0.203, 23.46], [0.924, 0.202, 23.458], [7.586, 0.26, 19.721], [8.96, 0.261, 18.143], [10.339, 5.619, 17.784], [10.054, 7.203, 21.985], [3.681, 6.684, 14.61], [5.798, 1.389, 13.348], [5.755, 2.163, 15.56], [0.955, 10.246, 15.08], [7.622, 5.638, 17.661], [2.38, 5.456, 14.829], [8.583, 7.572, 16.054], [5.031, 8.184, 11.709], [7.641, 1.696, 17.632], [6.755, 9.093, 16.096], [1.375, 1.797, 15.684], [3.978, 10.391, 13.969], [4.613, 3.89, 16.172], [8.867, 3.655, 17.349], [4.385, 7.017, 16.172], [6.168, 5.435, 15.88], [3.256, 1.716, 14.709], [0.637, 7.028, 15.763], [1.209, 5.478, 16.149], [9.024, 4.793, 12.5], [8.736, 10.272, 16.038], [7.895, 8.975, 18.092]]}, "run_times": ["melt and quench of 2 cells with the learned potential PET-MAD, 64 runs (166 atoms): 2,123 to 7,068 s each on 4 vCPUs (AMD EPYC, Intel Xeon).", "r²SCAN relaxation in VASP, 128 runs (166 atoms): 1,186 to 7,533 s each on 16 vCPUs (AMD EPYC, Intel Xeon).", "HSE06 single point in VASP, 4 runs (166 atoms): 1,596 to 2,105 s each on 16 vCPUs (AMD EPYC)."]}